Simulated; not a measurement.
{"formula": "NiZrSnS3", "space_group": "Cmcm", "property": "plasma frequency and Fermi velocity", "method": {"name": "r²SCAN+rVV10", "program": "The DFT code and BoltzTraP2 26.3.1", "known_error": "In our tests on 28 metals, its plasma frequencies missed the measured ones by 13% in the median and were mostly too high, most of all in the magnets Fe and FeSn, at 1.7 and 2.6 times the measured."}, "notes": ["BoltzTraP2 interpolated the bands from 420 irreducible k-points. The sums over the Fermi surface are at 300 K, without spin–orbit coupling. The plasma frequency is Drude's, unscreened. All electrons are taken to have one mean free path λ, which isn't calculated. Correlations that make electrons heavier are left out."], "caution": "Some of these results are doubtful; see the notes after them.", "values": {"plasma_frequency_eV": 0.43, "rms_fermi_velocity_1e5_m_per_s": 1.61, "resistivity_times_mean_free_path_1e-16_ohm_m2": 471, "lowest_plasma_frequency_eV": 0.21, "highest_plasma_frequency_eV": 0.57, "resistivity_times_mean_free_path_along_best_axis_1e-16_ohm_m2": 277, "resistivity_times_mean_free_path_along_worst_axis_1e-16_ohm_m2": null}, "structure": {"cell": {"a": 3.625, "b": 13.242, "c": 9.728}, "sites": [["Ni", "4c", 0, 0.4406, 0.25], ["Zr", "4a", 0, 0, 0], ["Sn", "4c", 0, 0.7859, 0.25], ["S", "4c", 0, 0.0559, 0.25], ["S", "8f", 0, 0.3641, 0.0425]], "relaxed_in": "r²SCAN+rVV10", "starting_structure": "a calculated one from the Alexandria database"}, "ground_state": {"method": "r²SCAN+rVV10", "program": "dft", "energy_above_hull_meV_per_atom": 75, "magnetic_order": "none"}, "notes_on_the_results": {"notes": ["The plasma frequency is 0.57 eV along a, 0.43 along c and 0.21 along b, with a root mean square of 0.43. On their own k-mesh, these sums have 0.053 states per eV and atom at the Fermi level.", "The resistivity times λ is 277 × 10⁻¹⁶ Ω m² along a, 453 along c and 1800 along b, with a harmonic mean of 471. A product of over 999 isn't given as a value, since it is only rough, and the k-mesh's noise can make it far too low.", "In this method it has few carriers, whose number rests on a slight overlap of the bands, so these figures are only rough.", "The remaining notes are on the crystal's structure and ground state.", "The ground state's bands, in r²SCAN+rVV10, touch or overlap only slightly, and that functional can close a real gap."]}, "run_times": {"this_property": ["r²SCAN+rVV10 single point with band energies, 5 runs (12 atoms, 180 k-points): from 11 s (bands at 88 k-points) to 20 s (bands at 168 k-points) on 16 vCPUs (AMD EPYC), summing to 70 s.", "BoltzTraP2, band interpolation and Boltzmann transport, 3 runs (12 atoms, 4 bands): from 2 s (88 irreducible k-points) to 3 s (420 irreducible k-points) on 4 vCPUs (Intel Xeon), summing to 7 s.", "Together these used 19 vCPU-minutes."]}}